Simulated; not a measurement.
{"material": "amorphous Ta₇₆Y₁₃Hf₁₁ oxide", "family": "amorphous high-κ oxides", "design": {"base": "Ta", "second": "Hf", "second_percent": 11, "third": "Y", "third_percent": 13, "fourth": null, "fourth_percent": 0, "nitrogen": 0}, "nominal_atomic_percent": {"Hf": 3.32, "O": 69.83, "Ta": 22.93, "Y": 3.92}, "method": "One cell of this glass, which learned potentials quenched from the melt and DFT then relaxed. One cell's values scatter about the glass's. Springs kept the hot anions from pairing. So fast a quench leaves more disorder than a real glass has, and the composition may really crystallise or unmix. VASP then calculated the cells in r²SCAN+rVV10 at one k-point, without spin. A cell counts as relaxed if no force is over 0.15 eV/Å. A learned potential proposes how the ions follow a strain or a field, and directions in which it slides are pinned. That can leave one cell's modulus a fifth too high. The moduli are Voigt's averages, an upper bound. Neighbours are counted within 1.32 times the cation's usual distance to its three nearest anions, and their means are over the cations. The mean bond length averages each kind of bond's median. The formation energy is from the elements' crystals and molecules, whose runs had their own cutoff and k-meshes, with no correction. The electrons' responses are plain r²SCAN's. The spectrum is of independent electrons on a finer mesh, with the empty bands raised by HSE06's shift. Tauc's line is fitted where α is 30,000 to 200,000 per cm, and no gap is given where it ends well below the cells' lowest transitions. The index is at 633 nm, from ε∞ in a finite field, with that spectrum's dispersion.", "check_against_measurements": {"summary": "Against measurements on dense films and bulk glasses of oxides and oxynitrides, this method's mean error, and its root-mean-square error in a change, were: density 1% low and 5% (45 cases); Young's modulus 18% low and 21% (29 cases); index 1% high and 3% (34 cases); dielectric constant κ 3% low and 37% (76 cases); Tauc gap 13% low and 23% (31 cases, and 1 with no value). Over amorphous materials of all sorts, they were 1% high and 2% for 50 bond lengths, and 1% high and 13% for 53 coordination numbers. No formation energy or thermal conductivity was compared.", "properties": {"density": {"bar": "met", "least_change_taken_as_resolved": "12%"}, "Young's modulus": {"bar": "missed, with an error in a change of 21% (23% among films), against a bar of 11% and 64% for predicting no change", "least_change_taken_as_resolved": "26%"}, "refractive index": {"bar": "missed, with an error in a change of 4.1% among films, against a bar of 3.5% and 19% for predicting no change", "least_change_taken_as_resolved": "7%"}, "dielectric constant κ": {"bar": "missed, with an error in a change of 37% (45% among films), against a bar of 15% and 90% for predicting no change", "least_change_taken_as_resolved": "57%"}, "Tauc gap": {"bar": "missed, with an error in a change of 23%, against a bar of 9% and 39% for predicting no change", "least_change_taken_as_resolved": "26%"}, "mean bond length": {"bar": "missed, with an error in a change of 2.7% among films, against a bar of 2% and 22% for predicting no change", "least_change_taken_as_resolved": "4%"}, "mean coordination number": {"bar": "missed, with an error in a change of 13% (15% among films), against a bar of 10% and 69% for predicting no change", "least_change_taken_as_resolved": "17%"}}}, "atoms_in_the_cell": {"Hf": 4, "O": 69, "Ta": 22, "Y": 4}, "density_g_per_cm3": 7.526, "youngs_modulus_gpa": 100.332, "mean_coordination": 5.833, "mean_bond_length_angstrom": 2.037, "formation_energy_ev_per_atom": -3.212, "static_dielectric_constant": 17.691, "refractive_index": 2.083, "tauc_gap_ev": 4.794, "bulk_modulus_gpa": 87.041, "shear_modulus_gpa": 38.356, "electronic_dielectric_constant": 4.171, "hse06_gap_between_levels_at_gamma_ev": 4.611, "failures": [], "structure_from_the_learned_potential": {"cubic_cell_side_angstrom": 11.112, "positions_angstrom": {"Hf": [[7.068, 7.415, 9.282], [2.051, 0.63, 0.74], [5.509, 4.533, 8.844], [1.052, 10.229, 3.31]], "O": [[0.997, 5.67, 0.824], [9.766, 7.268, 5.54], [10.462, 2.252, 0.046], [6.184, 3.476, 1.185], [7.861, 9.295, 9.419], [6.532, 7.659, 4.932], [10.791, 5.448, 8.028], [0.445, 0.135, 1.762], [10.347, 9.464, 3.986], [7.472, 5.268, 9.314], [7.257, 7.124, 0.089], [8.483, 1.288, 5.812], [7.475, 0.735, 8.219], [10.845, 9.137, 7.39], [8.784, 2.051, 2.882], [9.433, 3.23, 8.928], [3.537, 4.206, 8.229], [10.832, 2.354, 4.844], [1.995, 2.689, 0.708], [2.557, 10.02, 10.771], [2.666, 9.254, 7.826], [4.658, 9.101, 1.058], [1.831, 8.534, 1.864], [8.384, 4.469, 4.029], [8.364, 6.929, 3.36], [4.127, 0.029, 8.834], [2.843, 5.298, 4.517], [2.367, 8.976, 4.409], [4.584, 3.301, 3.382], [2.265, 1.462, 6.987], [2.911, 10.795, 2.488], [5.55, 5.17, 4.893], [10.82, 0.907, 7.71], [4.056, 0.973, 0.215], [3.223, 4.921, 1.839], [4.921, 1.854, 7.256], [0.504, 8.141, 10.165], [5.323, 2.723, 9.895], [9.862, 0.13, 9.865], [0.606, 6.785, 3.753], [1.86, 3.035, 3.509], [0.992, 0.259, 4.937], [5.753, 1.07, 2.328], [7.847, 1.615, 0.107], [9.312, 3.772, 6.382], [1.399, 0.975, 9.871], [1.578, 3.868, 6.248], [6.23, 10.955, 10.78], [8.119, 9.725, 5.935], [2.592, 6.524, 8.562], [8.447, 4.554, 0.771], [3.485, 1.304, 4.725], [5.041, 8.562, 9.484], [1.12, 3.409, 8.912], [5.276, 5.336, 10.664], [8.913, 7.026, 8.254], [3.786, 7.219, 3.304], [6.966, 3.524, 7.65], [5.854, 0.32, 5.485], [5.217, 9.675, 3.822], [5.245, 9.216, 6.906], [6.022, 5.878, 2.438], [5.491, 6.526, 8.155], [3.688, 7.249, 6.132], [10.728, 3.817, 2.141], [7.765, 5.705, 6.478], [6.644, 2.635, 4.954], [1.143, 6.651, 6.443], [10.225, 7.826, 1.639]], "Ta": [[0.722, 7.497, 0.761], [7.998, 11.092, 9.819], [9.283, 2.952, 1.29], [6.71, 5.422, 0.75], [8.807, 4.762, 7.911], [1.65, 2.14, 5.246], [1.548, 3.992, 1.886], [3.866, 9.076, 2.698], [3.877, 7.754, 7.919], [10.031, 7.634, 3.568], [5.895, 1.828, 0.441], [10.831, 1.982, 9.242], [7.258, 5.879, 4.725], [6.7, 1.846, 6.802], [6.383, 9.414, 5.444], [1.685, 4.875, 7.801], [10.496, 7.317, 7.193], [4.36, 5.212, 3.336], [5.238, 1.686, 3.992], [4.455, 10.145, 10.4], [2.275, 7.055, 4.846], [9.021, 2.798, 4.722]], "Y": [[0.946, 10.008, 9.083], [3.773, 11.004, 6.599], [3.263, 2.097, 8.989], [10.023, 10.835, 6.006]]}}, "structure_relaxed_by_dft": {"cubic_cell_side_angstrom": 11.073, "positions_angstrom": {"Hf": [[7.025, 7.398, 9.243], [2.037, 0.648, 0.746], [5.485, 4.505, 8.808], [1.046, 10.18, 3.295]], "O": [[0.983, 5.654, 0.801], [9.739, 7.208, 5.516], [10.444, 2.247, 0.064], [6.215, 3.468, 1.192], [7.833, 9.259, 9.369], [6.467, 7.635, 4.9], [10.752, 5.433, 8.025], [0.429, 0.148, 1.765], [10.309, 9.427, 3.969], [7.434, 5.263, 9.298], [7.216, 7.139, 0.092], [8.446, 1.294, 5.816], [7.46, 0.745, 8.213], [10.82, 9.125, 7.325], [8.734, 2.032, 2.872], [9.393, 3.226, 8.899], [3.526, 4.194, 8.176], [10.785, 2.274, 4.841], [1.998, 2.699, 0.688], [2.528, 9.983, 10.738], [2.65, 9.223, 7.785], [4.654, 9.063, 1.052], [1.834, 8.509, 1.855], [8.358, 4.472, 3.998], [8.299, 6.932, 3.328], [4.112, 0.025, 8.8], [2.823, 5.249, 4.487], [2.376, 8.944, 4.399], [4.582, 3.271, 3.337], [2.255, 1.446, 6.988], [2.901, 10.772, 2.482], [5.495, 5.124, 4.901], [10.79, 0.903, 7.692], [4.046, 0.954, 0.228], [3.218, 4.913, 1.805], [4.9, 1.863, 7.234], [0.472, 8.121, 10.088], [5.305, 2.71, 9.874], [9.859, 0.124, 9.848], [0.602, 6.736, 3.731], [1.851, 3.002, 3.491], [1.029, 0.221, 4.939], [5.753, 1.047, 2.311], [7.844, 1.616, 0.109], [9.294, 3.792, 6.341], [1.404, 0.981, 9.844], [1.55, 3.838, 6.225], [6.218, 10.922, 10.752], [8.114, 9.682, 5.906], [2.567, 6.509, 8.565], [8.462, 4.582, 0.745], [3.482, 1.308, 4.728], [5.009, 8.52, 9.464], [1.119, 3.404, 8.896], [5.255, 5.306, 10.638], [8.874, 6.995, 8.213], [3.777, 7.184, 3.298], [6.963, 3.52, 7.639], [5.857, 0.322, 5.49], [5.196, 9.668, 3.819], [5.24, 9.165, 6.912], [6.022, 5.854, 2.451], [5.458, 6.489, 8.123], [3.67, 7.191, 6.113], [10.681, 3.805, 2.155], [7.705, 5.689, 6.451], [6.637, 2.639, 4.929], [1.137, 6.602, 6.421], [10.191, 7.813, 1.618]], "Ta": [[0.719, 7.483, 0.73], [7.991, 11.047, 9.805], [9.229, 2.944, 1.285], [6.711, 5.419, 0.742], [8.77, 4.771, 7.882], [1.645, 2.12, 5.24], [1.535, 3.988, 1.884], [3.849, 9.046, 2.692], [3.862, 7.723, 7.897], [9.979, 7.6, 3.552], [5.89, 1.815, 0.449], [10.792, 1.992, 9.226], [7.197, 5.86, 4.691], [6.686, 1.841, 6.794], [6.369, 9.389, 5.438], [1.678, 4.867, 7.774], [10.475, 7.3, 7.173], [4.35, 5.182, 3.31], [5.232, 1.667, 3.977], [4.426, 10.114, 10.381], [2.271, 7.012, 4.813], [8.977, 2.796, 4.702]], "Y": [[0.929, 10.004, 9.026], [3.747, 10.952, 6.582], [3.244, 2.093, 8.965], [10.01, 10.83, 5.974]]}}, "run_times": ["melt and quench on the learned potential PET-MAD-S 1.6 (with VASP's single points, to correct its pressure), 6 runs (96 to 103 atoms): 5,381 to 6,506 s each on 4 vCPUs (AMD EPYC).", "r²SCAN+rVV10 relaxation in VASP, 6 runs (96 to 103 atoms): 299 to 1,904 s each on 16 vCPUs (AMD EPYC, Intel Xeon).", "r²SCAN response to a field in VASP, 4 runs (96 to 103 atoms): 1,402 to 3,772 s each on 16 vCPUs (AMD EPYC, Intel Xeon).", "r²SCAN+rVV10 force constants in VASP, 4 runs (96 to 103 atoms): 543 to 1,105 s each on 16 vCPUs (AMD EPYC, Intel Xeon).", "r²SCAN+rVV10 elastic constants in VASP, 6 runs (96 to 103 atoms): 858 to 1,657 s each on 16 vCPUs (AMD EPYC, Intel Xeon).", "HSE06 levels in VASP, 4 runs (96 to 103 atoms): 284 to 502 s each on 16 vCPUs (AMD EPYC, Intel Xeon).", "r²SCAN optical spectrum in VASP, 4 runs (96 to 103 atoms): 467 to 1,299 s each on 16 vCPUs (AMD EPYC, Intel Xeon).", "r²SCAN response to a field in VASP (again, by damped steps, as the Born charges had missed their sum rule), 2 runs (99 to 103 atoms): 8,219 to 9,401 s each on 16 vCPUs (AMD EPYC)."]}